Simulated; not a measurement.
{"formula": "BaAuSF", "space_group": "Cmme", "property": "point defect", "of": {"defect": "Ba vacancy"}, "method": {"name": "r²SCAN supercell at one k-point, searched from several starting structures in PBEsol, corrected for its size, and set against HSE06's band edges", "program": "VASP 6.6.1, with our DFT code for the band edges and the permittivity, and pydefect 0.10.1 for the correction"}, "notes": ["Charges from +2 to −2 were calculated, in a supercell of 48 atoms whose images lie 9.9 Å apart. There, at one mean-value k-point, away from Γ, VASP relaxed 25 defect structures with PBEsol, and then, with r²SCAN, the best at each charge that the defect held. A relaxation stops, often at its first step in the second functional, once it is predicted to gain under 4 meV more in the first or 8 meV in the second, and that gain is counted. One that runs out of steps may have up to 50 meV left. The size correction (after Kumagai and Oba) uses a static permittivity of 10.0 to 11.9 by axis.", "The band edges are HSE06's, by our DFT code, 2.4 eV apart. Aligned by the mean electrostatic potential, HSE06's valence-band top lies 0.37 eV below r²SCAN's, and its conduction-band bottom 0.08 eV above r²SCAN's, whose gap is 1.91 eV with the supercell's settings. These values leave out spin–orbit coupling, which narrows the ground state's gap by 0.19 eV. Unless it is said below, a deep level stays put while those edges move, so its depth changes by that edge's shift.", "The remaining notes are on the crystal's structure and ground state.", "In our tests on compounds of Rh, Ir, Pd, Pt or Au with oxygen or a halogen, the gap in r²SCAN was typically 30 to 50% narrower than HSE06's, which may itself be too wide.", "With spin–orbit coupling a gap in r²SCAN is usually too narrow, so it needn't be nearer the real one than the gap without."], "caution": "Some of these results are doubtful; see the notes after them.", "structure": {"cell": {"a": 6.247, "b": 6.217, "c": 9.185}, "sites": [["Ba", "4g", 0, 0.25, 0.3389], ["Au", "4e", 0.25, 0.25, 0], ["S", "4g", 0, 0.25, 0.8078], ["F", "4b", 0.25, 0, 0.5]], "relaxed_in": "r²SCAN", "starting_structure": "a guess, made by putting other elements into another crystal's structure, and relaxing or resizing it with learned potentials"}, "values": {"stable_charges": null, "transition_levels": null, "formation_energy_with_fermi_level_at_valence_band_top_eV": null, "formation_energy_with_fermi_level_in_mid_gap_eV": null}, "ground_state": {"method": "r²SCAN", "program": "our DFT code", "energy_above_hull_meV_per_atom": 0, "magnetic_order": "none"}, "notes_on_the_results": {"notes": ["The defect's levels aren't settled, since at a charge of 0 a run didn't finish or didn't settle.", "The study goes on without counting those runs of the defect, so none of the numbers below is settled. As the Fermi level rises through the gap, the defect's charge goes from 0 to −1, then −2. (0/−1) isn't settled: at a charge of 0, a state that holds its hole may be missing. (−1/−2) is shallow: no deeper state of its hole was found, and a hydrogen-like model with a calculated band mass of 0.43 free-electron masses binds it by roughly 0.2 eV. It isn't known whether the defect can turn positive.", "At a charge of −2, its 4 nearest F (at first 2.65 Å away) move about 0.3 Å outwards.", "Formation energy, not settled: −0.04 eV with the Fermi level in mid-gap (2.07 eV or less at the valence-band top and −2.39 eV at the conduction-band bottom), under the conditions of growth that favour the defect most, with a chemical potential, counted from the element at 0 K, of −5.18 eV for Ba, in equilibrium with solid BaF₂ from the Materials Project and solid AuS from our own calculations. Under the conditions that favour it least, it costs 1.15 eV more. Where the energy is below zero, the defect would form until it had moved the Fermi level.", "At a charge of 0 at least one starting structure didn't settle, or rearranged the whole cell, and is left out. At a charge of 0 or above, the vacancy's holes can bond the anions around it in many ways. So further starting structures brought those anions together, or moved one towards the empty site. The most promising new structures, if any, were also relaxed in r²SCAN, and count where it finds them clearly lower. A still lower one isn't ruled out."], "on_the_method": {"known_error": "This sort of defect wasn't checked systematically, but donors' levels deeper than 0.1 eV were 0.4 eV from measured ones on average, and anion vacancies' 0.6 eV; formation energies were 0.5 eV off for Schottky and Frenkel pairs, nearly all in halides, and a like calculation of neutral oxygen vacancies was 0.8 eV off."}}, "run_times": {"this_property": ["Our DFT code, HSE06 single point with band energies (8 atoms, 75 k-points, bands at 2 k-points): 29 s on 16 vCPUs (AMD EPYC).", "Our DFT code, r²SCAN single point with band energies (8 atoms, 128 k-points, bands at 4 k-points): 15 s on 4 vCPUs (Intel Xeon).", "Our DFT code, r²SCAN DFPT Γ-point phonons, permittivity and Born charges with their ground state (8 atoms, 72 k-points, further k-points of its own for the field's response): 55 s on 16 vCPUs (AMD EPYC).", "pydefect, finite-size charge corrections, 19 runs: 2 s each on 4 vCPUs (Intel Xeon), summing to 38 s.", "Its runs, timed or not, include those on the perfect crystal, and any on an element, but not those behind its hull of competing phases."]}}